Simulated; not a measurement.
{"formula": "Ca2ZrTiSi2O10", "space_group": "P-1", "property": "point defect", "of": {"defect": "Nb on Zr's site"}, "method": {"name": "r²SCAN supercell at one k-point, searched from several starting structures in PBEsol, relaxed in VASP, given its energies by single points in our DFT code, corrected for its size, and set against HSE06's band edges", "program": "VASP 6.6.1 for the supercells' structures, with our DFT code for their energies, our DFT code for the band edges and the permittivity, and pydefect 0.10.1 for the correction", "known_error": "Twenty donors' levels were 0.15 eV from measured ones on average, but the seven deeper than 0.1 eV were 0.4 off and the worst 1.4; formation energies were 0.5 eV off for Schottky and Frenkel pairs, nearly all in halides, and a like calculation of neutral oxygen vacancies was 0.8 eV off. All those tests but the oxygen vacancies' had VASP's energies for the supercells, and not our DFT code's. The cells weren't relaxed again in our DFT code, which would usually change the energies only slightly. A capture's relaxation and emission peak are more sensitive to that."}, "notes": ["Charges from +1 to −1 were calculated, in a supercell of 80 atoms whose images lie 10.2 Å apart. There, at one mean-value k-point, away from Γ, VASP relaxed ten defect structures with PBEsol, and then, with r²SCAN, the best at each charge that the defect held. A relaxation stops, often at its first step in the second functional, once it is predicted to gain under 4 meV more in the first or 8 meV in the second, and that gain is counted. One that runs out of steps may have up to 50 meV left. The size correction (after Kumagai and Oba) uses a static permittivity of 12 to 28 by axis.", "Where Nb has a partly filled d or f shell, its levels are less sure, since r²SCAN misplaces such a shell.", "Each charge's spin was chosen at a k-point that splits degenerate levels, and in PBEsol unless another came close there, so a higher one may be the true one. Only the nearest neighbours are listed, so longer bonds may be left out. In such a compound of Ti, HSE06's gap may be too wide as well as too narrow, and the levels' depths err with it. The edges' error also passes into the formation energies of charged states, and of those with a shallow or localised carrier.", "The remaining notes are on the crystal's structure and ground state.", "In a wide-gap oxide of Ti, V, Nb, Ta, Mo or W, the gap in r²SCAN is typically 0 to 15% below the measured edge of absorption, by our tests."], "caution": "Some of these results are doubtful; see the notes after them.", "structure": {"cell": {"a": 5.415, "b": 5.583, "c": 7.252, "alpha": 104.26, "beta": 102.65, "gamma": 106.41}, "sites": [["Ca", "2i", 0.3373, 0.6684, 0.7041], ["Zr", "1a", 0, 0, 0], ["Ti", "1b", 0, 0, 0.5], ["Si", "2i", 0.323, 0.6858, 0.2556], ["O", "2i", 0.0876, 0.9294, 0.7379], ["O", "2i", 0.0943, 0.6815, 0.3733], ["O", "2i", 0.2724, 0.3915, 0.1113], ["O", "2i", 0.323, 0.8888, 0.1289], ["O", "2i", 0.3894, 0.2396, 0.5691]], "relaxed_in": "r²SCAN", "starting_structure": "a calculated one from the Materials Project"}, "values": {"host_band_gap_eV": 5.01, "stable_charges": [1, 0], "further_charges_may_be_stable": true, "transition_levels": [{"charges": "+1/0", "above_valence_band_eV": 4.27, "below_conduction_band_eV": 0.74}], "formation_energy_with_fermi_level_at_valence_band_top_eV": {"+1": -3.93, "0": 0.34}, "formation_energy_with_fermi_level_in_mid_gap_eV": -1.42, "growth_for_these_energies": {"favours_the_defect": "most", "chemical_potentials_from_elements_at_0_K_eV": {"Nb": -0.97, "Zr": -3.57}, "in_equilibrium_with": ["the phases into which the crystal would decompose, in its place", "solid ZrO₂ from the Materials Project", "solid CaSiO₃ from the Materials Project", "solid ZrSiO₄ from the Materials Project", "solid CaNb₂O₆ from the Materials Project", "solid CaNb₂O₄ from the Materials Project"]}, "unpaired_electrons": {"+1": 0, "0": 1}, "capture_of_a_carrier": {"charge_before": 0, "captures": "hole", "zero_phonon_line_eV": 4.27, "relaxation_energy_eV": null, "mean_phonon_energy_meV": null, "huang_rhys_factor": null, "classical_barrier_to_nonradiative_capture_eV": null, "emission_peak_if_radiative_eV": null, "emission_width_at_300_K_eV": null}}, "ground_state": {"method": "r²SCAN", "program": "our DFT code", "energy_above_hull_meV_per_atom": 10, "magnetic_order": "none"}, "notes_on_the_results": {"notes": ["Aligned by the mean electrostatic potential, HSE06's valence-band top lies 0.74 eV below r²SCAN's, and its conduction-band bottom 0.62 eV above r²SCAN's, whose gap is 3.64 eV with the supercell's settings. Unless it is said below, a deep level stays put while those edges move, so its depth changes by that edge's shift.", "The formation energies and levels are from single points in our DFT code with r²SCAN, at the same k-point, on the structures that VASP relaxed: the perfect cell's and the defect's at charges of +1, 0 and −1. The elements' energies are our DFT code's too, as the chemical potentials are. The structures, the spins, the orbitals that decide which states count and the relaxation that follows a capture are VASP's. So are r²SCAN's own gap and band edges above, and the energy by which the perfect crystal traps a carrier, which therefore compares only roughly with the energies here.", "At a charge of +1, it has 6 O at 1.92 to 2.06 Å, where Zr had 6 O at 2.03 to 2.12 Å. At a charge of 0, with one unpaired electron and 67% of the atoms' spin on one Nb, it has 6 O at 1.96 to 2.10 Å, where Zr had 6 O at 2.03 to 2.12 Å. At a charge of −1, it has 6 O at 1.95 to 2.08 Å, where Zr had 6 O at 2.03 to 2.12 Å.", "These energies put the crystal 10 meV per atom above its competing phases of other formulas, which is within the functional's error, so it is taken as level with them, which narrows the chemical potentials' range or fixes them.", "At a charge of 0 the defect can capture a hole from the valence-band top, which frees 4.27 eV. The energy that the atoms then give to phonons is too sensitive to the small forces that were left on the initial structure, so it isn't given, and nor is what follows from it. Any error in HSE06's gap passes into these energies. Transitions within Nb's own d or f shells weren't calculated. The hole is taken from its band's edge, though by this method it first traps itself in this crystal, by 1.06 eV, which would lower the zero-phonon line by as much.", "At a charge of −1, but for the move of the conduction-band bottom to HSE06's, electrons are bound hardly more deeply than in the perfect crystal, if at all, and may lie on the host. So that charge isn't counted. Whether a charge more negative than 0 is stable isn't known, since that turns on an energy that this method can't give.", "These numbers aren't settled, and are only for information. With the Fermi level at the valence-band top, the formation energy came out at 5.19 eV at a charge of −1. Counted from the valence-band top, the runs put the level (0/−1) at 4.85 eV.", "O₂ is taken as no richer than at 1000 K and 1 bar, and all else is at 0 K. With the Fermi level less than 3.93 eV above the valence-band top its energy is below zero, so it would form until it had pushed the Fermi level back."]}, "run_times": {"this_property": ["Our DFT code, r²SCAN single point (16 atoms, 60 k-points): 15 s on 4 vCPUs (Intel Xeon).", "Our DFT code, HSE06 single point with band energies (16 atoms, 36 k-points, bands at 2 k-points): 55 s on 16 vCPUs (AMD EPYC).", "Our DFT code, r²SCAN single point with band energies (16 atoms, 120 k-points, bands at 4 k-points): 9 s on 16 vCPUs (AMD EPYC).", "Our DFT code, r²SCAN DFPT Γ-point phonons, permittivity and Born charges with their ground state (16 atoms, 60 k-points, further k-points of its own for the field's response): 39 s on 16 vCPUs (AMD EPYC).", "pydefect, finite-size charge corrections, 12 runs: 2 to 3 s each on 4 vCPUs (Intel Xeon), summing to 27 s.", "Our DFT code, r²SCAN single point, 4 runs (80 atoms, 1 k-point): from 29 s to 2.1 min (spin-polarised) on 4 vCPUs (Intel Xeon), summing to 4.5 min.", "Its runs, timed or not, include those on the perfect crystal, and any on an element, but not those behind its hull of competing phases."]}}